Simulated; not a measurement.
{"formula": "AgAu12In6", "space_group": "P-1", "property": "orbital make-up of the electronic states", "method": {"name": "r²SCAN, with Löwdin's projections of the states", "program": "our DFT code", "known_error": "In our tests on 61 crystals, our DFT code and VASP agreed within 0.05 eV on a centre and 1 point on a share nine times in ten, but another choice of orbitals often changes a share by 10 to 60% of itself, and typically moves a centre by 0.1 eV, or by 0.3 for an early metal's d and 0.7 for a metal's p."}, "notes": ["Our DFT code projects the states on free atoms' orbitals, made orthogonal by Löwdin's method, and our own script averages over energy, so counts and shares are approximate.", "A shell's centre is the mean energy of the middle 80% of its filled states, over all its element's atoms, and its marks are the means around their 10% and 90% points. Its count includes its share of the bonds, so a formally empty shell has one too.", "Energies are from the Fermi level, and states are counted down to −12 eV, or −17 for In 5s and In 5p. A shell may have gaps between its marks, so its centre is a mean and needn't be a level. Weight in a distant band can pull a mark far out, and the centre too.", "Densities of states are of both spins, and are converged to about 5%, except beside narrow peaks and in dips. Those at the Fermi level are averaged over about 0.1 eV, so beside a steep edge they take in its tail.", "The rest of the states lies in shells that aren't named, such as most elements' outer s, or in no orbital, as between the atoms. Most metals' empty p shells aren't projected on, so their neighbours' counts and shares take in part of that weight.", "These states are calculated without spin–orbit coupling, which would split Au 5d and In 5p.", "The remaining notes are on the crystal's structure and ground state.", "The crystal's structure is within 0.1 Å of space group R-3."], "structure": {"cell": {"a": 7.66, "b": 7.609, "c": 7.622, "alpha": 106.11, "beta": 105.62, "gamma": 106.26}, "sites": [["Ag", "1a", 0, 0, 0], ["Au", "2i", 0.0763, 0.7157, 0.156], ["Au", "2i", 0.1403, 0.4133, 0.2793], ["Au", "2i", 0.1564, 0.0759, 0.7158], ["Au", "2i", 0.2805, 0.1405, 0.414], ["Au", "2i", 0.2836, 0.8424, 0.9224], ["Au", "2i", 0.4135, 0.2781, 0.1403], ["In", "2i", 0.1663, 0.4356, 0.6548], ["In", "2i", 0.3448, 0.8325, 0.5624], ["In", "2i", 0.4366, 0.6546, 0.1653]], "relaxed_in": "r²SCAN", "starting_structure": "a calculated one from the Alexandria database"}, "values": {"filled_shells": {"Ag 4d": {"electrons_per_atom": 9.8, "centre_eV": -4.57, "lower_mark_eV": -6.3, "upper_mark_eV": -3.0}, "Au 5d": {"electrons_per_atom": 9.7, "centre_eV": -4.56, "lower_mark_eV": -6.2, "upper_mark_eV": -2.9}, "In 5s": {"electrons_per_atom": 1.3, "centre_eV": -5.47, "lower_mark_eV": -8.9, "upper_mark_eV": -0.8}, "In 5p": {"electrons_per_atom": 2.1, "centre_eV": -4.07, "lower_mark_eV": -7.8, "upper_mark_eV": -0.6}}, "states_at_the_fermi_level_per_eV_per_atom": 0.33, "mean_states_per_eV_per_atom_in_ranges_from_the_fermi_level": {"−1.5 to 0 eV": 0.34, "−0.3 to 0 eV": 0.32, "0 to 0.3 eV": 0.33, "0 to 1.5 eV": 0.3}, "shares_at_the_fermi_level_percent": {"In 5p": 35, "Au 5d": 17, "In 5s": 15, "Ag 4d": 1, "the rest": 32}, "states_at_the_fermi_level_per_eV_per_atom_of_its_element": {"Ag 4d": 0.072, "Au 5d": 0.086, "In 5s": 0.16, "In 5p": 0.36}}, "ground_state": {"method": "r²SCAN", "program": "our DFT code", "energy_above_hull_meV_per_atom": 45, "magnetic_order": "none"}, "notes_on_the_results": {"notes": ["Within 1.5 eV of the Fermi level the density of states, per eV and atom and averaged over about 0.1 eV, is highest (0.39) at −1.30 eV. Within 1.5 eV of the Fermi level it is lowest (0.27) at +1.45 eV."]}, "run_times": {"this_property": ["Our DFT code, r²SCAN single point with density of states (19 atoms, 180 k-points, 10×10×10 k-mesh for the density of states): 6.7 min on 16 vCPUs (AMD EPYC)."]}}